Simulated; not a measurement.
{"material": "amorphous Y₀.₆Ti₀.₄O₁.₇ on SiGe", "family": "amorphous insulators on silicon, germanium and other cubic channels", "design": {"channel": "SiGe", "host": "Y", "guest": "Ti", "share": 0.4, "nitrogen": 0}, "what": "one periodic stack of amorphous Y₀.₆Ti₀.₄O₁.₇ and SiGe(001), with two interfaces", "formula": "Ti17Y26Ge44O89Si44", "method": "A stack is periodic, with two abrupt interfaces on SiGe(001), and has no native oxide, interlayer, hydrogen or fixed charge. The insulator has just enough extra anions to take the electrons of the faces' cut bonds. The channel is an unstrained, ordered cell of eight atoms, and not a random alloy. The insulator was melted and quenched between the faces by the learned potential PET-MAD, with every mass set to 25 u, under restraints that keep the channel whole, its back bonds free of anions, the anions apart and the film unpolarised. Then r²SCAN relaxed it for up to about eight steps at one k-point, with the channel's inner planes held, and lined up the two sides by the potentials at their atoms. The insulator's edges are medians over 6 cells of the glass alone, which PET-MAD quenched and r²SCAN relaxed. They are from PBE0 with 1/ε∞ of exact exchange, in one snapshot of PET-MAD's zero-point and 300 K vibrations. The channel's edges are HSE06's at r²SCAN's lattice, with the valence edge raised as spin–orbit coupling raises r²SCAN's. The code is our DFT code, but for the channel's lattice and spin–orbit shift and the glass's ε∞, which are VASP's.", "check_against_measurements": {"summary": "This method failed its check, against internal photoemission from one group on 12 channels and photoemission from seven groups on silicon. Between channels, a change in the insulator's conduction edge over the channel's valence edge was 0.68 eV off (root mean square), where 0.5 was allowed and predicting no change gives 0.70. A change of insulator was 0.69 eV off for electrons, against 0.64, and 0.87 for holes, against 0.92. Without silica, both were about twice as far off as predicting no change. Against internal photoemission, the conduction edges of insulators other than silica lay 0.5 eV too low on silicon, on average, and 0.5 eV too high on germanium. Barriers for holes were 0.7 eV too high on average, and Al₂O₃'s and HfO₂'s on silicon 0.9 to 2.3 eV too high. Nine of the alloy channels weren't compared, SiGe among them. The channel's gap, which the barrier for electrons subtracts, is unchecked, as are the density, the permittivity and the bonds.", "properties": {}}, "caveats": ["The potential feels no long-range field, and it sets where the ions near the interface end up, and so the interface's dipole. Melting eight pairs again in r²SCAN moved their mean barriers by up to 0.7 eV, and the standard errors leave that out.", "A stack has a gap if r²SCAN gives it over 0.3 eV at its one k-point. The others are averaged in, and the mean is unsound if they are the majority.", "By our own rule, a cell is partly crystallised if its cations' strongest Bragg peak is over half a perfect crystal's. Glassy ones have 0.15 to 0.4 of it, and some lie between.", "The hybrid's gaps of these glasses can miss those of real films by about 2 eV either way. Silica's is 9.9 eV against a measured 8.9 (Afanas'ev and Stesmans, 2000)."], "this_stack": {"electron_barrier_ev": 1.357, "hole_barrier_ev": 3.236, "r2scan_gap_at_one_k_point_ev": 1.172}, "mean_of_all_stacks": {"electron_barrier_ev": 1.374, "hole_barrier_ev": 3.218, "percent_with_a_gap": 100.0}, "partly_crystallised": false, "strongest_bragg_peak_of_the_cations": 0.203, "mean_atom_of_the_channel_faces": {"bonds_to_insulator_anions": 2.062, "bonds_to_insulator_cations": 0.0, "bonds_along_the_face": 0.0, "share_with_under_four_bonds": 0.0}, "largest_force_left_ev_angstrom": 0.277, "quench_ps": 13.8, "structure_from_learned_potential": {"lattice_angstrom": [[11.106, 0.0, 0.0], [0.0, 11.106, 0.0], [0.0, 0.0, 31.214]], "sites_fractional": [["Si", 0.9757, 0.9631, 0.4479], ["Ge", 0.2588, 0.2688, 0.4338], ["Si", 0.9723, 0.4821, 0.44], ["Ge", 0.2678, 0.7608, 0.4452], ["Si", 0.4686, 0.9931, 0.4446], ["Ge", 0.7615, 0.2664, 0.4467], ["Si", 0.4823, 0.4639, 0.4499], ["Ge", 0.7427, 0.7752, 0.4481], ["Si", 0.1113, 0.3818, 0.3957], ["Ge", 0.3742, 0.1223, 0.3949], ["Si", 0.1172, 0.8678, 0.4018], ["Ge", 0.3873, 0.6168, 0.4039], ["Si", 0.6163, 0.3703, 0.401], ["Ge", 0.8824, 0.119, 0.4046], ["Si", 0.6125, 0.8863, 0.4011], ["Ge", 0.8656, 0.633, 0.4028], ["Si", 0.999, 0.2439, 0.3558], ["Ge", 0.2388, 0.9951, 0.3555], ["Si", 0.9989, 0.7454, 0.3566], ["Ge", 0.2492, 0.5058, 0.3563], ["Si", 0.5033, 0.2476, 0.3546], ["Ge", 0.7462, 0.0043, 0.3575], ["Si", 0.5032, 0.7483, 0.3574], ["Ge", 0.7431, 0.5009, 0.3576], ["Si", 0.1223, 0.125, 0.3113], ["Ge", 0.3778, 0.375, 0.3113], ["Si", 0.1223, 0.625, 0.3113], ["Ge", 0.3778, 0.875, 0.3113], ["Si", 0.6223, 0.125, 0.3113], ["Ge", 0.8778, 0.375, 0.3113], ["Si", 0.6223, 0.625, 0.3113], ["Ge", 0.8778, 0.875, 0.3113], ["Si", 0.0027, 0.0, 0.2669], ["Ge", 0.2472, 0.25, 0.2669], ["Si", 0.0027, 0.5, 0.2669], ["Ge", 0.2472, 0.75, 0.2669], ["Si", 0.5027, 0.0, 0.2669], ["Ge", 0.7472, 0.25, 0.2669], ["Si", 0.5027, 0.5, 0.2669], ["Ge", 0.7472, 0.75, 0.2669], ["Si", 0.1223, 0.375, 0.2224], ["Ge", 0.3778, 0.125, 0.2224], ["Si", 0.1223, 0.875, 0.2224], ["Ge", 0.3778, 0.625, 0.2224], ["Si", 0.6223, 0.375, 0.2224], ["Ge", 0.8778, 0.125, 0.2224], ["Si", 0.6223, 0.875, 0.2224], ["Ge", 0.8778, 0.625, 0.2224], ["Si", 0.0027, 0.25, 0.1779], ["Ge", 0.2472, 0.0, 0.1779], ["Si", 0.0027, 0.75, 0.1779], ["Ge", 0.2472, 0.5, 0.1779], ["Si", 0.5027, 0.25, 0.1779], ["Ge", 0.7472, 0.0, 0.1779], ["Si", 0.5027, 0.75, 0.1779], ["Ge", 0.7472, 0.5, 0.1779], ["Si", 0.1223, 0.125, 0.1334], ["Ge", 0.3778, 0.375, 0.1334], ["Si", 0.1223, 0.625, 0.1334], ["Ge", 0.3778, 0.875, 0.1334], ["Si", 0.6223, 0.125, 0.1334], ["Ge", 0.8778, 0.375, 0.1334], ["Si", 0.6223, 0.625, 0.1334], ["Ge", 0.8778, 0.875, 0.1334], ["Si", 0.0001, 0.0047, 0.0888], ["Ge", 0.2558, 0.2424, 0.0902], ["Si", 0.0035, 0.5021, 0.0878], ["Ge", 0.2443, 0.7513, 0.0877], ["Si", 0.5034, 0.9994, 0.0879], ["Ge", 0.7511, 0.2467, 0.0842], ["Si", 0.5097, 0.4921, 0.0886], ["Ge", 0.7473, 0.7501, 0.0876], ["Si", 0.1295, 0.3699, 0.0477], ["Ge", 0.4028, 0.1436, 0.0435], ["Si", 0.1158, 0.8823, 0.044], ["Ge", 0.3895, 0.6274, 0.0483], ["Si", 0.6241, 0.3696, 0.0378], ["Ge", 0.8938, 0.1302, 0.0377], ["Si", 0.6178, 0.87, 0.0416], ["Ge", 0.8868, 0.6346, 0.0421], ["Si", 0.0508, 0.2402, 0.995], ["Ge", 0.2485, 0.0217, 0.0075], ["Si", 0.9838, 0.7826, 0.9947], ["Ge", 0.2719, 0.488, 0.0059], ["Si", 0.5056, 0.2988, 0.9771], ["Ge", 0.7658, 0.9818, 0.9993], ["Si", 0.5162, 0.7209, 0.9969], ["Ge", 0.7422, 0.5243, 0.9974], ["O", 0.7115, 0.0232, 0.9481], ["O", 0.0218, 0.3242, 0.955], ["O", 0.3013, 0.2452, 0.7935], ["O", 0.6494, 0.9905, 0.8623], ["O", 0.6831, 0.5715, 0.6125], ["O", 0.0405, 0.0102, 0.4911], ["O", 0.6997, 0.1786, 0.7246], ["Ti", 0.6997, 0.2446, 0.5598], ["Y", 0.8584, 0.9179, 0.7758], ["O", 0.543, 0.2699, 0.5709], ["Y", 0.7798, 0.8838, 0.9004], ["O", 0.3127, 0.4902, 0.8167], ["Ti", 0.4296, 0.2828, 0.6515], ["O", 0.8129, 0.1094, 0.8059], ["O", 0.5719, 0.3981, 0.7539], ["O", 0.4719, 0.1005, 0.6411], ["Ti", 0.527, 0.0163, 0.8228], ["O", 0.0227, 0.2966, 0.802], ["O", 0.8205, 0.5106, 0.947], ["Y", 0.9749, 0.3509, 0.7384], ["Y", 0.0259, 0.5148, 0.9404], ["Ti", 0.0733, 0.9929, 0.7082], ["Y", 0.1839, 0.5458, 0.5321], ["Y", 0.7037, 0.5669, 0.7694], ["O", 0.4013, 0.2206, 0.7066], ["O", 0.0312, 0.4504, 0.5644], ["O", 0.9836, 0.5386, 0.6988], ["Y", 0.952, 0.6328, 0.832], ["O", 0.3759, 0.8826, 0.4604], ["O", 0.6596, 0.731, 0.8939], ["O", 0.5378, 0.5023, 0.4945], ["O", 0.6821, 0.9902, 0.6656], ["O", 0.9551, 0.9926, 0.8941], ["O", 0.3756, 0.3616, 0.461], ["Y", 0.2675, 0.6723, 0.8142], ["Y", 0.5441, 0.0583, 0.715], ["Ti", 0.0502, 0.8974, 0.8605], ["Y", 0.46, 0.3531, 0.8171], ["Ti", 0.7079, 0.2205, 0.7891], ["O", 0.5445, 0.5052, 0.8661], ["O", 0.1172, 0.7361, 0.8614], ["O", 0.5908, 0.3342, 0.6611], ["O", 0.0393, 0.048, 0.6546], ["O", 0.8121, 0.3527, 0.5771], ["O", 0.6385, 0.2854, 0.8392], ["Y", 0.2325, 0.0415, 0.6184], ["Y", 0.5591, 0.561, 0.6647], ["O", 0.4256, 0.7427, 0.9582], ["Ti", 0.6025, 0.0263, 0.6161], ["O", 0.2769, 0.2428, 0.6251], ["O", 0.0585, 0.7277, 0.9544], ["O", 0.1527, 0.1778, 0.8656], ["O", 0.8674, 0.8604, 0.976], ["Y", 0.2421, 0.0532, 0.8158], ["Y", 0.1955, 0.5117, 0.6697], ["Ti", 0.1449, 0.3165, 0.5935], ["O", 0.3175, 0.0686, 0.5542], ["O", 0.9797, 0.2571, 0.5066], ["O", 0.092, 0.6126, 0.7804], ["O", 0.2543, 0.3669, 0.5505], ["O", 0.0366, 0.4883, 0.8745], ["O", 0.5911, 0.6835, 0.7223], ["O", 0.6392, 0.918, 0.7667], ["O", 0.4302, 0.1013, 0.8608], ["Y", 0.6292, 0.157, 0.904], ["O", 0.8516, 0.3067, 0.6792], ["Y", 0.9496, 0.1701, 0.8563], ["O", 0.7325, 0.5025, 0.6974], ["O", 0.8903, 0.8216, 0.8417], ["O", 0.3801, 0.6857, 0.8763], ["Y", 0.4014, 0.4848, 0.9157], ["O", 0.5589, 0.9176, 0.5786], ["Ti", 0.0876, 0.1518, 0.5163], ["O", 0.6194, 0.6244, 0.982], ["Y", 0.1696, 0.3671, 0.8409], ["Y", 0.8432, 0.1137, 0.6669], ["Ti", 0.5456, 0.6708, 0.8619], ["O", 0.3488, 0.7337, 0.7543], ["O", 0.8683, 0.6884, 0.7636], ["O", 0.7359, 0.1177, 0.5961], ["O", 0.2364, 0.7107, 0.4967], ["O", 0.4074, 0.923, 0.802], ["O", 0.3895, 0.6942, 0.6587], ["Y", 0.7313, 0.4292, 0.8877], ["Y", 0.8569, 0.4676, 0.6388], ["O", 0.0102, 0.8459, 0.7276], ["Y", 0.2923, 0.1347, 0.914], ["O", 0.1555, 0.1435, 0.9799], ["O", 0.5792, 0.3638, 0.9364], ["O", 0.2799, 0.8589, 0.5911], ["O", 0.1743, 0.364, 0.7214], ["Ti", 0.332, 0.7101, 0.603], ["O", 0.1824, 0.0943, 0.7416], ["O", 0.3849, 0.4405, 0.6572], ["O", 0.8066, 0.2477, 0.8943], ["O", 0.7171, 0.2406, 0.5008], ["O", 0.2211, 0.1945, 0.4825], ["O", 0.9278, 0.0611, 0.7273], ["O", 0.8671, 0.8751, 0.461], ["O", 0.7822, 0.5409, 0.8339], ["O", 0.2871, 0.9622, 0.9566], ["Ti", 0.2618, 0.2378, 0.7377], ["O", 0.8604, 0.3952, 0.4568], ["O", 0.4919, 0.0627, 0.4891], ["O", 0.0713, 0.3847, 0.6388], ["O", 0.6652, 0.7509, 0.4952], ["O", 0.0523, 0.9793, 0.8102], ["O", 0.5454, 0.1421, 0.7839], ["O", 0.1705, 0.6873, 0.6995], ["Ti", 0.5225, 0.7968, 0.7552], ["O", 0.4528, 0.887, 0.7095], ["Y", 0.4074, 0.9018, 0.536], ["Ti", 0.0186, 0.6719, 0.7326], ["Ti", 0.6832, 0.3451, 0.7114], ["O", 0.2251, 0.9246, 0.6818], ["O", 0.3383, 0.3326, 0.8842], ["Ti", 0.3091, 0.7917, 0.7004], ["Y", 0.2564, 0.7872, 0.924], ["O", 0.4409, 0.6885, 0.5618], ["O", 0.8138, 0.5445, 0.5261], ["O", 0.3824, 0.3844, 0.9798], ["O", 0.2138, 0.9428, 0.8758], ["O", 0.0395, 0.5109, 0.4845], ["O", 0.0937, 0.1646, 0.5768], ["O", 0.4729, 0.1721, 0.9529], ["Ti", 0.9083, 0.421, 0.5275], ["Y", 0.393, 0.227, 0.5273], ["O", 0.2123, 0.5992, 0.6004], ["Y", 0.6335, 0.6136, 0.5427], ["O", 0.5629, 0.6937, 0.8048], ["O", 0.7921, 0.3566, 0.766], ["O", 0.2289, 0.5443, 0.9528]]}, "structure_after_r2scan": {"lattice_angstrom": [[11.106, 0.0, 0.0], [0.0, 11.106, 0.0], [0.0, 0.0, 31.214]], "sites_fractional": [["Si", 0.9765, 0.9649, 0.4483], ["Ge", 0.2582, 0.2731, 0.4352], ["Si", 0.9774, 0.4858, 0.4395], ["Ge", 0.2687, 0.7624, 0.4465], ["Si", 0.4672, 0.9945, 0.4443], ["Ge", 0.7689, 0.2715, 0.4439], ["Si", 0.4851, 0.4654, 0.4507], ["Ge", 0.745, 0.7799, 0.4484], ["Si", 0.1129, 0.3822, 0.3955], ["Ge", 0.3722, 0.1262, 0.3958], ["Si", 0.1176, 0.8672, 0.403], ["Ge", 0.3886, 0.62, 0.4052], ["Si", 0.6183, 0.3715, 0.4013], ["Ge", 0.8862, 0.1215, 0.4043], ["Si", 0.6136, 0.8876, 0.4017], ["Ge", 0.8666, 0.6361, 0.4035], ["Si", 0.0009, 0.2448, 0.355], ["Ge", 0.239, 0.9949, 0.3559], ["Si", 0.9995, 0.7468, 0.3565], ["Ge", 0.2519, 0.5067, 0.3563], ["Si", 0.5036, 0.2487, 0.3546], ["Ge", 0.7475, 0.0049, 0.3573], ["Si", 0.5041, 0.7499, 0.3573], ["Ge", 0.7448, 0.5021, 0.3574], ["Si", 0.1223, 0.125, 0.3113], ["Ge", 0.3778, 0.375, 0.3113], ["Si", 0.1223, 0.625, 0.3113], ["Ge", 0.3778, 0.875, 0.3113], ["Si", 0.6223, 0.125, 0.3113], ["Ge", 0.8778, 0.375, 0.3113], ["Si", 0.6223, 0.625, 0.3113], ["Ge", 0.8778, 0.875, 0.3113], ["Si", 0.0027, 0.0, 0.2669], ["Ge", 0.2472, 0.25, 0.2669], ["Si", 0.0027, 0.5, 0.2669], ["Ge", 0.2472, 0.75, 0.2669], ["Si", 0.5027, 0.0, 0.2669], ["Ge", 0.7472, 0.25, 0.2669], ["Si", 0.5027, 0.5, 0.2669], ["Ge", 0.7472, 0.75, 0.2669], ["Si", 0.1223, 0.375, 0.2224], ["Ge", 0.3778, 0.125, 0.2224], ["Si", 0.1223, 0.875, 0.2224], ["Ge", 0.3778, 0.625, 0.2224], ["Si", 0.6223, 0.375, 0.2224], ["Ge", 0.8778, 0.125, 0.2224], ["Si", 0.6223, 0.875, 0.2224], ["Ge", 0.8778, 0.625, 0.2224], ["Si", 0.0027, 0.25, 0.1779], ["Ge", 0.2472, 0.0, 0.1779], ["Si", 0.0027, 0.75, 0.1779], ["Ge", 0.2472, 0.5, 0.1779], ["Si", 0.5027, 0.25, 0.1779], ["Ge", 0.7472, 0.0, 0.1779], ["Si", 0.5027, 0.75, 0.1779], ["Ge", 0.7472, 0.5, 0.1779], ["Si", 0.1223, 0.125, 0.1334], ["Ge", 0.3778, 0.375, 0.1334], ["Si", 0.1223, 0.625, 0.1334], ["Ge", 0.3778, 0.875, 0.1334], ["Si", 0.6223, 0.125, 0.1334], ["Ge", 0.8778, 0.375, 0.1334], ["Si", 0.6223, 0.625, 0.1334], ["Ge", 0.8778, 0.875, 0.1334], ["Si", 0.9993, 0.0055, 0.0889], ["Ge", 0.2549, 0.2432, 0.0907], ["Si", 0.002, 0.5032, 0.0885], ["Ge", 0.2434, 0.7525, 0.0887], ["Si", 0.5015, 0.001, 0.0881], ["Ge", 0.7512, 0.2472, 0.085], ["Si", 0.5084, 0.4933, 0.0892], ["Ge", 0.7459, 0.7518, 0.0879], ["Si", 0.1283, 0.3723, 0.0489], ["Ge", 0.4035, 0.147, 0.0435], ["Si", 0.1171, 0.8836, 0.0444], ["Ge", 0.3866, 0.6287, 0.0496], ["Si", 0.6261, 0.3725, 0.039], ["Ge", 0.8931, 0.1323, 0.0377], ["Si", 0.616, 0.8723, 0.0415], ["Ge", 0.8877, 0.6374, 0.0428], ["Si", 0.0509, 0.244, 0.9964], ["Ge", 0.2497, 0.0239, 0.0088], ["Si", 0.9838, 0.7851, 0.9963], ["Ge", 0.2702, 0.4891, 0.0076], ["Si", 0.5061, 0.3039, 0.98], ["Ge", 0.7658, 0.9827, 0.0003], ["Si", 0.5134, 0.7212, 0.9985], ["Ge", 0.7421, 0.528, 0.9993], ["O", 0.7111, 0.0247, 0.949], ["O", 0.0214, 0.3261, 0.9557], ["O", 0.2949, 0.2549, 0.7972], ["O", 0.6508, 0.9978, 0.8629], ["O", 0.6798, 0.5674, 0.6131], ["O", 0.0447, 0.0112, 0.4914], ["O", 0.6963, 0.185, 0.7301], ["Ti", 0.7243, 0.2341, 0.5549], ["Y", 0.8579, 0.93, 0.7771], ["O", 0.5646, 0.2231, 0.5717], ["Y", 0.7776, 0.8881, 0.9007], ["O", 0.3099, 0.4978, 0.8174], ["Ti", 0.4144, 0.2924, 0.6592], ["O", 0.818, 0.1235, 0.8071], ["O", 0.5772, 0.401, 0.7581], ["O", 0.4522, 0.1149, 0.643], ["Ti", 0.5243, 0.0225, 0.8239], ["O", 0.0223, 0.2907, 0.8091], ["O", 0.8196, 0.5145, 0.9487], ["Y", 0.9664, 0.2769, 0.7447], ["Y", 0.0244, 0.5192, 0.9418], ["Ti", 0.0762, 0.9994, 0.7066], ["Y", 0.1994, 0.5425, 0.5316], ["Y", 0.7081, 0.5698, 0.7699], ["O", 0.3945, 0.2283, 0.7134], ["O", 0.0468, 0.4477, 0.5617], ["O", 0.9785, 0.574, 0.6896], ["Y", 0.9543, 0.6383, 0.8307], ["O", 0.3748, 0.8857, 0.4613], ["O", 0.6546, 0.7375, 0.8953], ["O", 0.5412, 0.4961, 0.4967], ["O", 0.6721, 0.0318, 0.6615], ["O", 0.9554, 0.9938, 0.8958], ["O", 0.3739, 0.3678, 0.4626], ["Y", 0.2672, 0.6802, 0.8131], ["Y", 0.5414, 0.0692, 0.7139], ["Ti", 0.0497, 0.9011, 0.8609], ["Y", 0.4585, 0.3609, 0.8191], ["Ti", 0.7043, 0.2307, 0.7917], ["O", 0.5431, 0.5124, 0.8675], ["O", 0.1171, 0.7412, 0.8622], ["O", 0.5797, 0.335, 0.665], ["O", 0.0432, 0.0459, 0.6527], ["O", 0.8168, 0.3564, 0.5737], ["O", 0.636, 0.2925, 0.8426], ["Y", 0.2435, 0.05, 0.62], ["Y", 0.5579, 0.5646, 0.6659], ["O", 0.4214, 0.7376, 0.9594], ["Ti", 0.5911, 0.0711, 0.6105], ["O", 0.263, 0.254, 0.6332], ["O", 0.0573, 0.73, 0.9557], ["O", 0.1543, 0.1843, 0.8707], ["O", 0.8675, 0.8624, 0.9773], ["Y", 0.2404, 0.0627, 0.8188], ["Y", 0.1782, 0.5179, 0.6709], ["Ti", 0.1469, 0.3218, 0.5943], ["O", 0.3237, 0.0751, 0.5559], ["O", 0.9724, 0.2544, 0.5089], ["O", 0.0928, 0.6312, 0.7787], ["O", 0.2718, 0.3666, 0.5556], ["O", 0.0354, 0.496, 0.8756], ["O", 0.5974, 0.6889, 0.7222], ["O", 0.6426, 0.926, 0.7676], ["O", 0.4305, 0.1066, 0.8637], ["Y", 0.6272, 0.1618, 0.9056], ["O", 0.8426, 0.3037, 0.6786], ["Y", 0.9499, 0.1755, 0.8628], ["O", 0.7301, 0.5044, 0.6983], ["O", 0.8897, 0.8279, 0.8416], ["O", 0.3798, 0.6957, 0.8758], ["Y", 0.405, 0.4935, 0.9193], ["O", 0.5552, 0.9459, 0.5806], ["Ti", 0.0863, 0.1537, 0.5172], ["O", 0.6176, 0.6255, 0.9839], ["Y", 0.1705, 0.3737, 0.8446], ["Y", 0.8491, 0.1164, 0.6584], ["Ti", 0.544, 0.6774, 0.8616], ["O", 0.3573, 0.7379, 0.754], ["O", 0.8674, 0.6971, 0.7636], ["O", 0.7639, 0.1126, 0.5908], ["O", 0.2454, 0.7131, 0.4991], ["O", 0.4012, 0.933, 0.8037], ["O", 0.3978, 0.7047, 0.6589], ["Y", 0.7293, 0.4363, 0.8893], ["Y", 0.8561, 0.4734, 0.6413], ["O", 0.0018, 0.8604, 0.7268], ["Y", 0.2957, 0.1421, 0.9172], ["O", 0.1579, 0.1485, 0.9821], ["O", 0.5776, 0.3728, 0.9391], ["O", 0.2843, 0.8645, 0.5936], ["O", 0.1495, 0.3701, 0.725], ["Ti", 0.337, 0.7147, 0.6038], ["O", 0.163, 0.118, 0.7433], ["O", 0.3751, 0.4513, 0.665], ["O", 0.8037, 0.2541, 0.8981], ["O", 0.7184, 0.2348, 0.4963], ["O", 0.22, 0.2048, 0.4854], ["O", 0.929, 0.0817, 0.7252], ["O", 0.8659, 0.8809, 0.4631], ["O", 0.7833, 0.5472, 0.8351], ["O", 0.2889, 0.9661, 0.9575], ["Ti", 0.251, 0.2546, 0.7414], ["O", 0.8643, 0.402, 0.4582], ["O", 0.4914, 0.0625, 0.4894], ["O", 0.0597, 0.391, 0.6375], ["O", 0.6672, 0.7506, 0.4955], ["O", 0.0529, 0.9859, 0.8111], ["O", 0.541, 0.1493, 0.7866], ["O", 0.1753, 0.7003, 0.6996], ["Ti", 0.5297, 0.8026, 0.7545], ["O", 0.4589, 0.8946, 0.7102], ["Y", 0.4102, 0.9049, 0.5366], ["Ti", 0.0127, 0.6865, 0.7306], ["Ti", 0.6844, 0.3463, 0.7124], ["O", 0.2304, 0.9404, 0.6873], ["O", 0.3399, 0.3426, 0.8865], ["Ti", 0.3142, 0.7972, 0.701], ["Y", 0.2551, 0.7926, 0.9243], ["O", 0.4511, 0.6993, 0.5636], ["O", 0.8279, 0.5567, 0.5294], ["O", 0.3809, 0.3865, 0.9821], ["O", 0.2112, 0.9484, 0.877], ["O", 0.0494, 0.512, 0.4836], ["O", 0.1003, 0.169, 0.5773], ["O", 0.4768, 0.1779, 0.9546], ["Ti", 0.9184, 0.4302, 0.5264], ["Y", 0.4025, 0.226, 0.5264], ["O", 0.2202, 0.6002, 0.6004], ["Y", 0.6393, 0.6133, 0.543], ["O", 0.5663, 0.7004, 0.8048], ["O", 0.7978, 0.3603, 0.7672], ["O", 0.227, 0.5446, 0.9548]]}, "definitions": "The barrier for holes is the channel's valence edge less the insulator's, and that for electrons is the insulator's conduction edge less the channel's. By our own rule, the glass's valence edge passes over one filled level for every 20 anions, which in oxides usually puts it 0.2 to 0.7 eV under the highest, and with nitrogen can put it further. Its conduction edge passes over up to as many empty levels that are spread over fewer than ten atoms.", "run_times": ["r²SCAN and HSE06 on the channel's crystal in our DFT code (8 atoms): 40 s on 16 vCPUs (AMD EPYC).", "melt, quench and vibrations of the glass with PET-MAD, 6 runs (100 atoms): 2,021 to 2,573 s each on 4 vCPUs (AMD EPYC).", "r²SCAN relaxation of the glass in our DFT code, 6 runs (100 atoms): 117 to 569 s each on 16 vCPUs (AMD EPYC, Intel Xeon).", "levels of the glass in our DFT code, once with HSE06 and twice with dielectric-dependent PBE0, 6 runs (100 atoms): 233 to 410 s each on 16 vCPUs (AMD EPYC, Intel Xeon).", "melt and quench of the insulator on the channel with PET-MAD, 10 runs (220 atoms): 956 to 1,367 s each on 16 vCPUs (AMD EPYC).", "r²SCAN relaxation of the stack in our DFT code, 10 runs (220 atoms): 163 to 294 s each on 16 vCPUs (AMD EPYC, Intel Xeon)."]}